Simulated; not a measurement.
{"formula": "La2MnNi3As4", "space_group": "P-4m2", "property": "relaxed structure and formation energy", "method": {"name": "r²SCAN", "program": "dft", "known_error": "On magnetic metals in our tests, it missed measured formation enthalpies by 0.08 eV per atom and volumes by 2% on average. Its competing phases and elements may have used any of our builds. Put on one zero, their energies agreed within 0.13 meV per atom in nine of ten, but about one magnetic run in fifty ended in another state."}, "notes": ["A learned potential took the relaxation's first steps, and DFT finished it. No distortion of lower symmetry was looked for, except any that an order of spins or orbitals brings, so the crystal may be unstable against one.", "The hull is built from a list of measured and predicted phases of these elements, in the same method. Most of those were relaxed by a learned potential and then loosely by DFT, which in a few left the potential's cell as it was.", "In our tests the cohesive energies of 22 transition metals missed by 0.4 eV per atom on average, and a compound carries its elements' errors in proportion.", "The states at the Fermi level are averaged over about 0.1 eV.", "A label such as Ni1 counts that element's sites, in the structure's order.", "Our list of phases has no other structure of this formula, so none was compared.", "r²SCAN can give a metal moments that are too large, or that the real one lacks, and can choose the wrong order."], "values": {"formation_energy_eV_per_atom": -0.919, "energy_above_hull_meV_per_atom": 36, "cohesive_energy_eV_per_atom": 4.57, "band_gap_eV": 0.0, "states_at_fermi_level_per_eV_per_atom": 0.38, "unenhanced_sommerfeld_coefficient_mJ_per_K2_per_mol_of_atoms": 0.9, "density_g_per_cm3": 7.59, "volume_Å3_per_atom": 17.69, "magnetic_order": "antiferromagnetic", "kind_of_order_is_decided_in_this_method": true, "net_moment_μB_per_formula_unit": 0.0, "dimensions_of_bonding": 3, "is_polar": false, "nearest_neighbours_Å": {"Ni–As": 2.38, "Mn–As": 2.52, "La–As": 3.17}, "neighbours": {"La": "8 As (4 at 3.17 and 4 at 3.24 Å), 7 Ni (4 at 3.28, 2 at 3.30 and 1 at 3.41 Å) and 2 Mn at 3.30 Å [1 more As at 3.86 Å]", "Mn": "4 As at 2.52 Å, 4 Ni at 3.02 Å and 4 La at 3.30 Å [MnAs₄ tetrahedron, angles 107 to 115°]", "Ni1": "4 As at 2.52 Å, 4 Mn at 3.02 Å and 4 La at 3.30 Å [NiAs₄ tetrahedron, angles 107 to 115°]", "Ni2": "5 As (4 at 2.38 and 1 at 2.45 Å) and 5 La (4 at 3.28 and 1 at 3.41 Å) [distorted NiAs₅ square pyramid]", "As1 and As2": "4 Ni at 2.38 Å and 4 La at 3.17 Å", "As3": "3 Ni (1 at 2.45 and 2 at 2.52 Å), 2 Mn at 2.52 Å and 4 La at 3.24 Å"}, "shortest_distances_of_other_pairs_Å": {"Ni–Ni": 3.69}, "lowest_mixture_of_other_formulas": [{"formula": "LaNi2As2", "space_group": "P4/nmm", "share_of_atoms": 0.5, "formation_energy_eV_per_atom": -0.926, "structure_is_from": "the Materials Project"}, {"formula": "MnNiAs", "space_group": "F-43m", "share_of_atoms": 0.3, "formation_energy_eV_per_atom": -0.415, "structure_is_by_analogy": true}, {"formula": "LaAs", "space_group": "Fm-3m", "share_of_atoms": 0.2, "formation_energy_eV_per_atom": -1.838, "structure_is_from": "the Materials Project"}], "energy_above_that_mixture_meV_per_atom": 36}, "structure": {"cell": {"a": 4.267, "c": 9.719}, "sites": [["La", "2g", 0, 0.5, 0.259], ["Mn", "1a", 0, 0, 0], ["Ni", "1b", 0.5, 0.5, 0], ["Ni", "2g", 0, 0.5, 0.6094], ["As", "1c", 0.5, 0.5, 0.5], ["As", "1d", 0, 0, 0.5], ["As", "2g", 0, 0.5, 0.8614]], "relaxed_in": "r²SCAN", "before_relaxation": {"source": "a calculated one from the Alexandria database", "space_group": "P-4m2", "cell": {"a": 4.272, "c": 9.733}, "sites": [["La", "2g", 0, 0.5, 0.2572], ["Mn", "1a", 0, 0, 0], ["Ni", "1b", 0.5, 0.5, 0], ["Ni", "2g", 0, 0.5, 0.6135], ["As", "1c", 0.5, 0.5, 0.5], ["As", "1d", 0, 0, 0.5], ["As", "2g", 0, 0.5, 0.864]]}}, "notes_on_the_results": {"notes": ["Through its 8 As, La shares faces with 4 La and 5 Ni, edges with 4 La, 2 Mn and 2 Ni, and corners with 4 La, 4 Mn and 8 Ni. Through its 4 As, Mn shares edges with 4 La and 4 Ni, and corners with 8 La, 4 Mn (Mn–As–Mn 115°) and 4 Ni. Through its 4 As, Ni1 shares edges with 4 La and 4 Mn, and corners with 8 La and 8 Ni (Ni–As–Ni 115 to 122°). Through its 5 As, Ni2 shares faces with 5 La, edges with 4 Ni, and corners with 4 La, 2 Mn and 6 Ni (Ni–As–Ni 122 to 127°).", "The formation energy is relative to double hcp La, antiferromagnetic δ-Mn (lower in r²SCAN than its usual form), ferromagnetic fcc Ni and black As (not its usual form)."]}, "run_times": {"relaxation_and_ground_state": ["The learned potential PET-OMat, first guess at the structure, which DFT may not use (10 atoms): 12 s on 4 vCPUs (AMD EPYC).", "r²SCAN single point, 4 runs (10 atoms, spin-polarised): from 18 s (64 k-points) to 50 s (486 k-points) on 4 vCPUs (AMD EPYC), summing to 2.1 min.", "r²SCAN single point, 7 runs (spin-polarised): from 18 s (20 atoms, 128 k-points, light settings) to 46 s (40 atoms, 81 k-points, light settings) on 16 vCPUs (AMD EPYC), summing to 3.2 min.", "r²SCAN relaxation, 2 runs (spin-polarised): 22 s (10 atoms, 256 k-points, 5 steps) and 33 s (20 atoms, 147 k-points, 4 steps) on 16 vCPUs (AMD EPYC).", "r²SCAN single point with band energies (20 atoms, 243 k-points, bands at 65 k-points, spin-polarised): 52 s on 16 vCPUs (AMD EPYC).", "Together these used 89 vCPU-minutes."]}}